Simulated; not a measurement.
{"property": "capture of carriers at a defect's level", "host": "zinc-blende ZnSe", "formula": "ZnSe", "space_group": "F-43m", "defect": "an interstitial H", "symbol": "H_i", "level": "(0/-1)", "series": ["Capture at the levels of H_i in zinc-blende ZnSe", "Capture at the (0/-1) level of H_i in zinc-blende ZnSe, alone and with a neighbouring defect", "Capture at the (0/-1) level of interstitials in zinc-blende ZnSe", "Capture at the (0/-1) level of interstitial H, in several hosts"], "method": "Every value is calculated by DFT, and not measured, in our plane-wave PAW DFT code. Each is under its method's name: the screened hybrid HSE06; DD-r²SCAN, which is r²SCAN with a share of 1/ε∞ = 0.156 of unscreened exact exchange; the middle-range hybrid HISS; or plain r²SCAN, whose gap is too narrow. The cell has 216 sites, on r²SCAN's lattice, with one mean-value k-point and smooth cutoffs centred on 480 eV (HSE06 and HISS) and 510 eV (DD-r²SCAN and r²SCAN). The defect's runs and the band edges take large frozen cores for Se. Each charge's start came from a search of many sites, shapes and spins in r²SCAN and HSE06, on an earlier build. HSE06 relaxed those starts. To find two states that a downhill path joins, one charge's structure is then given the other charge and relaxed. Each method relaxed both states at those spins, and followed each along the line through the minima, with closed shells kept unpolarised. Lower electronic states were searched for at both minima's structures, and not at the other points. The points take a looser SCF tolerance than the default, which moved a test's energy by under 0.2 meV. Where the carrier leaves its orbital on the defect, the difference of the two curves is extended as a straight line. Levels have Kumagai and Oba's correction (Phys. Rev. B 89, 195205), and count from that method's own band edges. The ions beyond the cell are added, as a second vibration that a point charge displaces, to the relaxation energies, Huang–Rhys factors, light, barriers and cross-sections. Cross-sections follow Alkauskas, Yan and Van de Walle (Phys. Rev. B 90, 075202), on each method's anharmonic curves. All take HSE06's electron–phonon coupling with the bands within 26 meV of the edge, uncorrected for the cell's charge, and a point charge's Sommerfeld factor at HSE06's harmonic mean mass. That analysis is by our own code. There is no spin–orbit coupling, dispersion term, vibrational entropy or narrowing of the gap by vibrations.", "lab_check": {"result": "This kind missed most of the marks that were set before it was compared with measurements. Only its levels passed. The figures are HSE06's, mostly for Si, Ge and GaN, and no gate oxide or silicon nitride was checked.", "levels": "Passed in HSE06 and DD-r²SCAN, and missed in the other two. 55 of 57 were found, and missed by 0.13 eV on average (10% of the gap), and by up to 0.67. DD-r²SCAN's missed by 0.13, HISS's by 0.18 and r²SCAN's by 0.28. Differences within a host missed by 0.14 eV, which is 90% of their mean size, though those over 0.2 eV had the right sign in 93% of pairs. The only three in oxides (Ga₂O₃ and ZnO) were all about 0.4 eV too shallow (34 to 71% of their depth). HSE06's gaps of GaN and AlN are 8% too narrow, and the other hybrids' 5 to 16% too wide. Oxides' gaps may be further off.", "relaxation_energies": "Missed. 20 were too large by 0.17 eV on average (53% of the measured mean), as an offset and not a factor, and the other hybrids' were larger still. In GaN about 0.07 eV of that comes from how the measured ones are defined. Changes within a host were good to 28%, and those over 0.1 eV had the right sign in 96% of pairs. Ten phonon energies were 37% too low, largely as they leave out the ions beyond the cell.", "light": "Missed. All 16 energies were too low, by 0.45 eV on average (17%; DD-r²SCAN's missed by 12% and HISS's by 11%) and by up to 1.3 in ZnO, though changes over 0.2 eV within a host all had the right sign. Ten widths in GaN were within 11% on average, but their order was unreliable.", "cross_sections": "Missed badly. 30 of 44 got a value. The 16 that release under three times their relaxation energy were off by a median factor of 10, and by up to 10⁵. The other 14 were off by a median factor of about 6,000, and by up to 10¹⁰ or more, nearly all too low, as were all 7 at attractive centres.", "barriers": "Missed. The cross-sections' own had a value for only 11, which missed by 0.02 eV on average, or as much as their size. Of the 16 classical barriers on the curves, 8 were under 0.1 eV, and the rest were 0.12 to 2.3 eV. So a high barrier or a small cross-section here doesn't show that the real capture is slow."}, "known_error": "A random sample, of 69 levels of 25 defects, was repeated in HSE06 in a cell about twice as large, at one k-point. In gaps over 2 eV the levels moved by 0.3% of the gap on average, the relaxation energies by 1.5% of their mean and the barriers by 5% of theirs. In narrower gaps those were 1.3%, 7% and 27%, the last mostly in a few cases. Cross-sections typically moved under twofold, but at worst by over 10⁵ (in Ge). By the later, fuller set of those repeats, about one in nine distances between the minima, and one in seven Huang–Rhys factors, moved by 10% or more. Searching 26 crossings in all coordinates changed their barriers by about 20% of their mean, and lowered 5 by over 0.1 eV. In a small cell, VASP's HSE06 repeated 172 sums of the two relaxation energies to 0.3% of their mean in the wider gaps, and to 0.5% in the narrower. In one more it ended in another electronic state, and was 55% higher. A barrier that rests on an extended curve is rough. Searching 61 defects again, with three times the random moves, found a lower state at 7 of their 183 stable charges (4%).", "definitions": "Q is the mass-weighted distance along the straight line from the higher charge's minimum (x = 0) to the lower's (x = 1). A charge's relaxation energy is its energy at the other's structure above its own minimum. Its phonon energy is from the cell's curvature along Q about that minimum, and its Huang–Rhys factor counts the phonons in its relaxation. A barrier on the curves is the least classical energy at which the two states meet, with the carrier at its band's edge. Tunnelling or a crossing off the line can make a real activation energy far lower, and a repulsive centre's field adds to it. Marcus's is (released − λ)²/4λ, for the mean relaxation energy λ, where the two are within twofold. A capture is inverted if it releases more than the final charge's relaxation energy. Light's energies are vertical ones, between the level and that band's edge. They're given where they lie in the gap and both charges keep the carrier on the defect, and don't show that it glows. A width is at half height, for a Gaussian. It takes one vibration along the line for all those in the cell, and so is narrower than they would give wherever soft and stiff ones both take part. A cross-section is for direct capture by many phonons alone, into one final structure, and is the coefficient over √(3kT/m), with the density-of-states mass. It leaves out capture through excited or hydrogen-like states, other vibrations, Auger capture and light, so a real one can be far larger. The carrier is taken to be in its band, though many oxides trap holes by themselves. A host's atom between the sites, with an empty site beside it, has sometimes just swung aside by about 1 Å, with its bonds whole. A small v is a vacancy.", "notes_with_values_in_HSE06_unless_they_name_another_method": ["Some of these results are doubtful; see the notes after them."], "band_gap_eV": {"HSE06": 2.42, "DD-r²SCAN": 2.81, "HISS": 2.86, "r²SCAN": 1.88}, "level_above_valence_band_eV": {"HSE06": 1.2, "DD-r²SCAN": 1.37, "HISS": 1.45, "r²SCAN": 0.83}, "distance_between_the_minima_u½Å": {"HSE06": 7.88, "DD-r²SCAN": 8.03, "HISS": 8.05, "r²SCAN": 7.98}, "longest_move_of_an_atom_Å": {"HSE06": 0.59, "DD-r²SCAN": 0.61, "HISS": 0.62, "r²SCAN": 0.61}, "part_of_each_relaxation_energy_from_ions_beyond_the_cell_eV": 0.06, "states": [{"charge": 0, "net_spin_μB": 1, "structure_in_HSE06": "One H lies between the sites, with 4 Zn at 2.42 to 2.43 Å and 6 Se at 2.86 Å.", "relaxation_is_a_rough_one_from_an_extended_curve_in": "r²SCAN", "relaxation_energy_eV": {"HSE06": 0.83, "DD-r²SCAN": 0.89, "HISS": 1.03, "r²SCAN": 0.68}, "phonon_energy_meV": {"HSE06": 13, "DD-r²SCAN": 13, "HISS": 14, "r²SCAN": 12}, "Huang_Rhys_factor": {"HSE06": 63.0, "DD-r²SCAN": 64.0, "HISS": 71.0, "r²SCAN": 53.0}}, {"charge": -1, "net_spin_μB": 0, "structure_in_HSE06": "One H lies between the sites, with 2 Zn at 1.76 to 1.77 Å.", "relaxation_energy_eV": {"HSE06": 0.99, "DD-r²SCAN": 1.09, "HISS": 1.12, "r²SCAN": 0.99}, "phonon_energy_meV": {"HSE06": 18, "DD-r²SCAN": 19, "HISS": 19, "r²SCAN": 19}, "Huang_Rhys_factor": {"HSE06": 53.0, "DD-r²SCAN": 56.0, "HISS": 56.0, "r²SCAN": 51.0}}], "electron_capture": {"reaction": "H_i(0) + e⁻ → H_i(-1)", "centre": "neutral", "energy_released_eV": {"HSE06": 1.22, "DD-r²SCAN": 1.44, "HISS": 1.4, "r²SCAN": 1.05}, "barrier_on_the_curves_eV": {"HSE06": 0.04, "HISS": 0.07, "r²SCAN": 0.0}, "Marcus's_barrier_eV": {"HSE06": 0.03, "DD-r²SCAN": 0.05, "HISS": 0.03, "r²SCAN": 0.01}, "emitted_light_eV": {"HSE06": 0.23, "DD-r²SCAN": 0.35, "HISS": 0.29, "r²SCAN": 0.06}, "its_width_at_0_K_eV": {"DD-r²SCAN": 0.19, "HISS": 0.19}, "absorbed_light_that_frees_the_carrier_eV": {"HSE06": 2.05, "DD-r²SCAN": 2.33, "HISS": 2.44}, "direct_multiphonon_cross_section_at_300_K_cm²": {"HSE06": 3.9e-14, "DD-r²SCAN": 5.2e-15, "HISS": 1.8e-14, "r²SCAN": 1.4e-13}, "its_range_among_the_hybrids_in_decades": 0.9, "in_HSE06": {"coupling_eV_per_u½Å": 0.023, "coupling_taken_at": "H_i(-1)", "Sommerfeld_factor_at_300_K": 1.0, "coefficient_at_300_K_cm³_per_s": 1.3e-06, "cross_section_cm²": {"150 K": 2.3e-14, "450 K": 4.4e-14}, "its_activation_energy_near_300_K_eV": 0.01}}, "hole_capture": {"reaction": "H_i(-1) + h⁺ → H_i(0)", "centre": "attractive", "energy_released_eV": {"HSE06": 1.2, "DD-r²SCAN": 1.37, "HISS": 1.45, "r²SCAN": 0.83}, "barrier_rests_on_an_extended_curve_in": "HSE06, DD-r²SCAN, HISS and r²SCAN", "barrier_on_the_curves_eV": {"r²SCAN": 0.02}, "Marcus's_barrier_eV": {"HSE06": 0.02, "DD-r²SCAN": 0.04, "HISS": 0.03, "r²SCAN": 0.0}, "emitted_light_eV": {"HSE06": 0.37, "DD-r²SCAN": 0.48, "HISS": 0.42}, "its_width_at_0_K_eV": {"HSE06": 0.19, "DD-r²SCAN": 0.19, "HISS": 0.21}, "absorbed_light_that_frees_the_carrier_eV": {"HSE06": 2.19, "DD-r²SCAN": 2.46, "HISS": 2.57, "r²SCAN": 1.82}, "doubts_on_the_cross_section": "An attractive centre often captures much faster through its hydrogen-like states. A value over 4.6e-14 cm² passes what s-wave scattering allows at 300 K, so it only shows that the capture is very fast.", "direct_multiphonon_cross_section_at_300_K_cm²": {"HSE06": 1.7e-15, "DD-r²SCAN": 8.1e-17, "HISS": 1.1e-15, "r²SCAN": 5.5e-14}, "its_range_among_the_hybrids_in_decades": 1.3, "in_HSE06": {"coupling_eV_per_u½Å": 0.0038, "coupling_taken_at": "H_i(0)", "Sommerfeld_factor_at_300_K": 9.2, "coefficient_at_300_K_cm³_per_s": 2e-08, "cross_section_cm²": {"150 K": 4.7e-16, "450 K": 3.1e-15}, "its_activation_energy_near_300_K_eV": 0.05}}, "agreement_between_methods": {"the_level_lies": {"in the gap's lower half": "HSE06, DD-r²SCAN and r²SCAN", "in the gap's upper half": "HISS"}, "the_lower_barrier_on_the_curves_is": {"the electron's": "HSE06, DD-r²SCAN and HISS", "neither, within 0.05 eV or both too high": "r²SCAN"}, "the_electron's_capture_is": {"inverted": "HSE06, DD-r²SCAN, HISS and r²SCAN"}, "the_hole's_capture_is": {"inverted": "HSE06, DD-r²SCAN, HISS and r²SCAN"}, "range_of_λ_among_the_hybrids_as_percent_of_its_mean": 17}, "atoms_in_HSE06": {"orbital_that_takes_the_carrier": "By Löwdin's projections at x = 0.4 and one k-point, which can make like atoms differ, it has 57% on H1 (mostly s) and 5% on Se3 (mostly p), and 1% on the half of the atoms that is furthest from the defect.", "bonds_and_near_distances_that_change_most_Å_from_0_to_-1": ["Zn3–H1 2.425 → 1.765", "Zn2–H1 2.422 → 1.772", "Se8–Zn3 2.468 → 2.885", "Se7–Zn2 2.468 → 2.867", "Se3–Zn6 2.453 → 2.412", "Se3–Zn5 2.453 → 2.412"], "columns": "atom | place at x = 0, in Å from the defect's middle | move to x = 1, in Å | moments at x = 0 and 1, in μB | Bader charges likewise", "nearest_atoms": ["H1 | 0.00 0.00 0.00 | 0.00 -0.14 0.01 | 0.51 0.00 | -0.09 -0.50", "Zn1 | -1.40 1.40 -1.40 | -0.02 -0.01 -0.02 | 0.03 0.00 | 0.85 0.87", "Zn2 | -1.40 -1.40 1.40 | 0.35 0.29 -0.35 | 0.03 0.00 | 0.85 0.88", "Zn3 | 1.40 -1.40 -1.40 | -0.36 0.30 0.36 | 0.03 0.00 | 0.85 0.88", "Zn4 | 1.40 1.40 1.40 | 0.02 -0.01 0.02 | 0.03 0.00 | 0.85 0.87", "Se1 | -2.86 0.00 0.00 | -0.07 0.04 -0.04 | 0.04 0.00 | -0.84 -0.85", "Se2 | 0.00 0.00 -2.86 | -0.05 0.04 -0.07 | 0.04 0.00 | -0.84 -0.85", "Se3 | 0.00 -2.86 0.00 | 0.00 -0.21 0.00 | 0.04 0.00 | -0.84 -0.87", "Se4 | 0.00 2.86 0.00 | 0.00 -0.02 0.00 | 0.04 0.00 | -0.84 -0.85", "Se5 | 0.00 0.00 2.86 | 0.04 0.03 0.08 | 0.04 0.00 | -0.84 -0.85", "Se6 | 2.86 0.00 0.00 | 0.08 0.03 0.05 | 0.04 0.00 | -0.84 -0.85", "Zn5 | -1.42 -4.26 -1.42 | -0.03 -0.08 -0.03 | 0.00 0.00 | 0.85 0.85", "Zn6 | 1.43 -4.26 1.43 | 0.03 -0.08 0.03 | 0.00 0.00 | 0.85 0.85", "Se7 | -2.82 -2.82 2.83 | 0.10 0.10 -0.10 | 0.00 0.00 | -0.85 -0.85", "Se8 | 2.83 -2.82 -2.82 | -0.10 0.10 0.10 | 0.00 0.00 | -0.85 -0.85"]}, "curves_in_HSE06": {"columns": "x | Q in u½Å | the cell's energy in eV above its own minimum, of H_i(0) | of H_i(-1). Brackets mark a point that the curve leaves out, as one charge's electrons are changing their state there or before it, and a dash one that wasn't obtained.", "points": ["-1.11 | -8.74 | 2.658 | 4.300", "-0.88 | -6.90 | 1.450 | 3.025", "-0.63 | -4.95 | 0.647 | 2.118", "-0.38 | -2.98 | 0.204 | 1.516", "0.00 | 0.00 | 0.000 | 0.930", "0.20 | 1.58 | 0.041 | 0.688", "0.40 | 3.15 | 0.149 | 0.461", "0.60 | 4.73 | 0.305 | 0.248", "0.80 | 6.30 | 0.504 | 0.076", "1.00 | 7.88 | 0.765 | 0.000", "1.29 | 10.13 | (1.340) | 0.264", "1.41 | 11.14 | – | 0.641", "1.57 | 12.36 | – | 1.462", "1.71 | 13.45 | – | 2.677"]}, "host_crystal": {"primitive_cell_Å": ["2.8333 -2.8333 0.0000", "-2.8333 0.0000 -2.8333", "2.8333 2.8333 0.0000"], "supercell_matrix": [[-3, 0, 3], [-3, 0, -3], [-3, -6, -3]], "nearest_image_Å": 17, "means_over_directions_in_r²SCAN": {"optical_permittivity": 6.41, "static_permittivity": 9.46, "mean_longitudinal_optical_phonon_meV": 31}, "masses_of_one_band_and_valley_in_HSE06": {"electron": {"density_of_states": 0.13, "harmonic_mean": 0.13}, "hole": {"density_of_states": 0.92, "harmonic_mean": 0.28}}}, "notes_on_the_results": {"notes_with_values_in_HSE06_unless_they_name_another_method": ["H_i(0) is never the lowest charge (a negative U), by at least 0.52 eV: +1 and -1 are equal at 1.71 eV from the valence band's edge.", "In DD-r²SCAN, HISS and r²SCAN an atom moves by over 0.6 Å, so one straight vibration describes the change only roughly."]}, "run_times": ["HSE06 relaxation and search for lower electronic states in our DFT code, 3 runs (217 atoms): 42 to 61 s each on one H100.", "HSE06 in our DFT code: both charges' relaxations, the points of both curves, and the searches for lower electronic states (217 atoms): 417 s on one H100.", "HSE06 relaxation of the perfect supercell, and band edges in the primitive cell, in our DFT code (216 atoms): 17 s on one H100.", "HSE06 electron–phonon couplings with the band edges in our DFT code (217 atoms): 519 s on one H100.", "DD-r²SCAN in our DFT code: both charges' relaxations, the points of both curves, and the searches for lower electronic states (217 atoms): 569 s on one H100.", "DD-r²SCAN relaxation of the perfect supercell, and band edges in the primitive cell, in our DFT code (216 atoms): 18 s on one H100.", "HISS in our DFT code: both charges' relaxations, the points of both curves, and the searches for lower electronic states (217 atoms): 501 s on one H100.", "HISS relaxation of the perfect supercell, and band edges in the primitive cell, in our DFT code (216 atoms): 26 s on one H100.", "r²SCAN in our DFT code: both charges' relaxations, the points of both curves, and the searches for lower electronic states (217 atoms): 3,094 s on 32 vCPUs (AMD EPYC 9755).", "r²SCAN relaxation of the perfect supercell, and band edges in the primitive cell, in our DFT code (216 atoms): 60 s on 32 vCPUs (AMD EPYC 9755)."]}